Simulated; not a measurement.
{"formula": "Cu2SnS3", "space_group": "Cc", "property": "relaxed structure and ground state", "method": {"name": "BEEF-vdW", "program": "VASP 6.6.1", "in_general": "The crystal is relaxed with density functional theory in VASP, a plane-wave PAW code, using BEEF-vdW, a nonlocal van der Waals functional that was trained on molecules, solids and surfaces, with spin. DFT starts from a learned potential's guess (PET-MAD or PET-OMat) where that lies near the starting structure, and from the starting structure too where the guess goes far. A few collinear magnetic orders are tried wherever a moment survives, and the relaxation keeps the starting symmetry unless such an order lowers it. All this is at 0 K, for perfectly ordered crystals, without zero-point energy, spin–orbit coupling or a Hubbard U. VASP gives the energies, forces and stresses, and our own optimiser moves the atoms and the cell, with the stress corrected for the finite cutoff."}, "values": {"volume_Å3_per_atom": 21.15, "density_g_per_cm3": 4.47, "formation_energy_eV_per_atom": -0.338, "band_gap_eV": 0.0, "magnetic_order": "none"}, "structure": {"cell": {"a": 6.767, "b": 11.73, "c": 6.793, "beta": 109.69}, "sites": [["Cu", "4a", 0, 0.0815, 0], ["Cu", "4a", 0.0144, 0.2458, 0.5], ["Sn", "4a", 0.0228, 0.4081, 0.0169], ["S", "4a", 0.3749, 0.0903, 0.1188], ["S", "4a", 0.3801, 0.2594, 0.6355], ["S", "4a", 0.4065, 0.4156, 0.1352]], "relaxed_in": "BEEF-vdW", "starting_structure": "a measured one from the Crystallography Open Database", "before_relaxation": {"space_group": "Cc", "cell": {"a": 6.656, "b": 11.525, "c": 6.658, "beta": 109.51}, "sites": [["Cu", "4a", 0, 0.0832, 0], ["Cu", "4a", 0.0045, 0.2475, 0.4996], ["Sn", "4a", 0.007, 0.4147, 0.0023], ["S", "4a", 0.3563, 0.0905, 0.0967], ["S", "4a", 0.3751, 0.2679, 0.6327], ["S", "4a", 0.4043, 0.4104, 0.1094]]}}, "measured": ["Measured at an unlisted temperature: a = 6.656 Å, b = 11.525 Å, c = 6.658 Å and β = 109.51° (Kumar et al., Journal of Materials Chemistry A, 2021; COD 7246217). The relaxed volume is 5.5% larger. In the measured cell, the relaxed fractional coordinates put every atom within 0.14 Å of its measured place."], "notes_on_the_results": {"notes": ["Relaxed Cu₂SnS₃: space group Cc, 12 atoms in the primitive cell, 21.15 Å³ per atom, 4.47 g/cm³", "Neighbours: Cu1 has 4 S (1 at 2.33, 2 at 2.34 and 1 at 2.39 Å) [CuS₄ tetrahedron, angles 104 to 115°]. Cu2 has 4 S (2 at 2.33, 1 at 2.34 and 1 at 2.40 Å) [CuS₄ tetrahedron, angles 107 to 114°]. Sn has 4 S (1 at 2.44, 1 at 2.45 and 2 at 2.55 Å) [SnS₄ tetrahedron, angles 103 to 114°]. S1 has 2 Cu at 2.39 and 2.40 Å and 2 Sn at 2.55 Å. S2 has 3 Cu (1 at 2.33 and 2 at 2.34 Å) and 1 Sn at 2.44 Å. S3 has 3 Cu (2 at 2.33 and 1 at 2.34 Å) and 1 Sn at 2.45 Å. The shortest Cu–Sn distance is 3.75 Å and Cu–Cu 3.84 Å.", "Formation energy: −0.338 eV per atom, from fcc Cu (space group Fm-3m), grey Sn (space group Fd-3m) and orthorhombic S₈ (space group Fddd).", "Magnetism: no moments. No lower state came from starting with parallel spins.", "Band gap (BEEF-vdW): none, or under 0.05 eV, as the valence and conduction bands touch or nearly do. They are at most 0.03 eV apart, and the search goes no further. The density of states at the Fermi level, averaged over about 0.1 eV, is under 0.02 per eV per atom."]}, "run_times": {"this_calculation": ["VASP, BEEF-vdW single point, 5 runs (12 atoms): from 78 s (96 k-points, light settings) to 4.9 min (192 k-points) on 16 vCPUs (AMD EPYC), summing to 15 min.", "The learned potential PET-OMat, finite-difference Hessian to precondition DFT's relaxation (12 atoms): 11 s on 4 vCPUs (AMD EPYC).", "VASP, BEEF-vdW relaxation (12 atoms, 36 k-points, 3 steps): 3.7 min on 16 vCPUs (Intel Xeon).", "VASP, BEEF-vdW single point with band energies (12 atoms, 192 k-points, bands at 688 k-points): 15 min on 16 vCPUs (Intel Xeon).", "Together these used 9.0 vCPU-hours."]}}